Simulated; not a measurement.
{"property": "XPS core-level shifts at a defect", "host": "monoclinic HfO₂", "formula": "HfO2", "space_group": "P2_1/c", "defect": "C on a site of O next to Sr on a site of Hf", "symbol": "C_O–Sr_Hf(+2)", "charge": 2, "series": ["Core-level shifts of C in monoclinic HfO₂", "Core-level shifts of Sr in monoclinic HfO₂", "Core-level shifts of the host's atoms around a guest on a site of O next to Sr on a site of Hf in monoclinic HfO₂"], "method": "Every value is calculated by DFT, and not measured, in the plane-wave PAW program VASP 6.6.1. The cell has 144 sites, on a lattice from r²SCAN in our DFT code, with one mean-value k-point, a cutoff of 410 eV and the PAW files C, Hf_sv_GW, O and Sr_sv. The start is the lowest state of this charge in an earlier search of many sites, shapes and spins, in r²SCAN and HSE06. Its relaxation is in the meta-GGA r²SCAN, as a closed shell. That state's bonds, charges and core levels are used to choose at most three atoms, within 5.5 Å of the defect. On that structure, r²SCAN, the screened hybrid HSE06 and the GGA PBEsol give each one's binding energy as the difference of two total energies (ΔSCF), without and with a whole core hole. Its electron leaves the cell, the valence electrons relax, and the atoms and the other core electrons are held. The hole has no spin, and there is no spin–orbit coupling. Such an energy holds a constant of the PAW file, so only its shift is given, from a reference in the same supercell. Our own code aligns each cell with the perfect one by its far atoms' core levels, and takes out the potential of a charged defect's images, as Kumagai and Oba's point charges (Phys. Rev. B 89, 195205) in the crystal's calculated static permittivity. Bader charges are from critic2, with the smooth valence density summed in the whole density's basins, so they can differ from all-electron ones. The warm-ups start from neutral atoms' density, which in a charged cell draws a harmless warning from VASP's mixer (BRMIX).", "definitions": "A positive shift is to a higher binding energy. It's that between two peaks of one sample, with one Fermi level, in the limit of few defects. A defect that moves the Fermi level also moves all the peaks together, which isn't counted. A charged defect's own potential is counted, with no screening by free carriers or by a nearby defect of the other sign. The initial-state part is from the Kohn–Sham core level in the ground state, and the screening part is the rest, which is negative where the electrons screen the hole better than at the reference. The final state is the one that an SCF with a closed shell reached, and there are no satellites, widths or intensities. Few atoms lie beside a dilute defect, so a shift doesn't show that its peak could be seen. A small v is a vacancy.", "lab_check": "This method missed its lab check, whose mark was a mean miss of 25%. On 36 shifts of a host's atom with one or two known bonds changed, r²SCAN's mean miss was 0.63 eV, or 56% of the measured shifts' mean size (59% in HSE06 and 52% in PBEsol). Of the 34 that were measured at 0.3 eV or more, it gave 33 the right sign and 1 almost no shift, but it gave the smaller shift of Si–H in silicon the wrong sign. All are lines of O, C, Si, Ge or As, so no metal's line was checked, and none was measured at a lone defect in a bulk crystal. They are of the same bond at a surface, at an interface or in a film, where its strain, screening and charge differ. Our shift was too large in 13 of the 14 where our defect was charged (mostly O–H), and too small in 15 of the 22 where it was neutral. On 6 shifts between two forms of a guest, mostly in heavily doped or implanted samples, r²SCAN's mean miss was 2.55 eV (89%), with every sign right. Most of that miss is from two shifts in SiO₂ between forms of opposite charge, which it made about 2.5 times too large.", "known_error": "In our tests in r²SCAN, a cell about twice as large moved 35 shifts at 16 charged defects by a mean 0.02 eV (1.5% of their mean size) and at most 0.08, and 12 shifts at 6 neutral ones by a mean 0.04 eV (6%) and at most 0.15, at a deep defect in silicon. A cutoff of 600 eV with harder PAW files for the light elements moved 20 shifts by a mean 0.01 eV (0.7%). Like atoms' core levels in the perfect cells differ by up to 0.04 eV, and mostly by under 0.01, so a shift of under 0.1 eV means little. Searching 61 defects again, with three times the random moves, found a lower state at 7 of their 183 stable charges (4%).", "lines": [{"line": "C 1s", "atom": "C1", "which": "the defect's own C", "neighbours_in_r²SCAN": "2 O at 1.30 to 1.35 Å and 2 Hf at 2.38 to 2.58 Å", "Bader_charge_in_r²SCAN_e": 1.16, "against": "the line of C_i(+4) in the same crystal", "note": "With the hole the lowest empty level lies only 0.07 eV in r²SCAN and 0.04 eV in PBEsol above the highest filled one, at this k-point. So some charge may have fallen towards that hole, or another final state may lie close by, and this shift is less sure.", "shift_eV": {"r²SCAN": -3.6, "HSE06": -3.24, "PBEsol": -3.51}, "agreement_between_methods": "The three methods agree on the sign. They span 0.36 eV, or 10% of their mean size.", "parts_in_r²SCAN_eV": {"initial_state": -3.15, "screening": -0.45}, "alignment_and_images_included_in_r²SCAN_eV": -0.44, "reference_sites_in_r²SCAN": [{"neighbours": "4 O at 1.39 to 1.43 Å and 4 Hf at 2.61 to 2.81 Å", "Bader_charge_e": 2.1}]}, {"line": "Sr 3d", "atom": "Sr2", "which": "the defect's own Sr", "neighbours_in_r²SCAN": "7 O at 2.27 to 3.00 Å", "Bader_charge_in_r²SCAN_e": 1.6, "against": "the line of Sr_Hf(-2) in the same crystal", "shift_eV": {"r²SCAN": 2.27, "HSE06": 2.33, "PBEsol": 2.16}, "agreement_between_methods": "The three methods agree on the sign. They span 0.17 eV, or 8% of their mean size.", "parts_in_r²SCAN_eV": {"initial_state": 2.22, "screening": 0.05}, "alignment_and_images_included_in_r²SCAN_eV": 0.75, "reference_sites_in_r²SCAN": [{"neighbours": "7 O at 2.27 to 2.46 Å", "Bader_charge_e": 1.57}]}, {"line": "O 1s", "atom": "O3", "which": "the O whose bonds the defect changes most, or one of several such, which is on or near a site of its own, 1.3 Å from the nearest part of the defect", "neighbours_in_r²SCAN": "1 C at 1.30 Å, 2 Hf at 2.17 to 2.41 Å and 1 Sr at 2.36 Å", "Bader_charge_in_r²SCAN_e": -1.32, "against": "the line of O on the same kind of site in the perfect crystal", "shift_eV": {"r²SCAN": 3.27, "HSE06": 3.37, "PBEsol": 3.14}, "shift_from_the_mean_line_of_all_its_sites_eV": {"r²SCAN": 3.03, "HSE06": 3.11, "PBEsol": 2.9}, "agreement_between_methods": "The three methods agree on the sign. They span 0.23 eV, or 7% of their mean size.", "parts_in_r²SCAN_eV": {"initial_state": 2.77, "screening": 0.5}, "alignment_and_images_included_in_r²SCAN_eV": 0.34, "reference_sites_in_r²SCAN": [{"share": 0.5, "neighbours": "4 Hf at 2.14 to 2.25 Å", "Bader_charge_e": -1.35, "shift_from_the_mean_eV": 0.24}, {"is_this_atom's": true, "share": 0.5, "neighbours": "3 Hf at 2.04 to 2.14 Å", "Bader_charge_e": -1.29, "shift_from_the_mean_eV": -0.24}]}], "structure_in_r²SCAN": {"shape": "One C lies between the sites, with 2 O at 1.30 to 1.35 Å and 2 Hf at 2.38 to 2.58 Å. One Sr lies 0.37 Å from a 7-fold site of Hf, with 7 O at 2.27 to 3.00 Å. A 3-fold site of O is empty, 3.75 Å from the C and 1.74 Å from the Sr. Those two atoms are 3.00 Å apart. The empty site of O is of kind 2 of 2, which has 3 Hf at 2.04 to 2.14 Å in the perfect crystal.", "largest_force_eV_per_Å": 0.02, "triplet_above_the_closed_shell_at_this_structure_and_k_point_eV": 2.4, "nearest_and_most_shifted_atoms": {"columns": "atom, x, y and z (Å from the defect's middle), Bader charge (e), and initial-state shift (eV; C 1s, Hf 4f, O 1s and Sr 3d) from its own site in the perfect crystal, or for one of the defect's own atoms from its reference", "rows": ["C1 -0.059 2.170 0.286 +1.16 -3.15", "Sr2 -0.732 -0.695 -0.306 +1.60 +2.22", "O3 0.293 1.397 -0.705 -1.32 +2.77", "O4 0.603 3.343 0.150 -1.30 +2.88", "O5 2.759 -1.908 0.797 -1.38 +0.96", "O6 -1.776 -2.041 -1.810 -1.33 -0.11", "Hf7 2.087 -3.165 -0.776 +2.60 +0.57", "O8 -2.146 -2.090 0.991 -1.34 -0.11", "Hf9 -1.303 1.751 2.273 +2.63 +0.00", "O10 1.066 -2.076 -2.268 -1.34 +0.79", "Hf11 1.611 -0.748 2.138 +2.57 +0.15", "O12 -0.100 0.129 1.874 -1.27 -0.05", "O13 -2.071 3.340 0.952 -1.32 +0.17", "O14 -2.003 0.712 -1.975 -1.34 +0.00", "O15 0.367 2.928 2.712 -1.27 +0.28", "O16 -2.565 0.759 0.784 -1.34 -0.30", "Hf17 2.296 2.221 -0.776 +2.60 +0.75", "O18 3.067 3.294 0.907 -1.35 +0.75", "O19 3.041 0.655 -1.882 -1.34 +0.84", "O20 3.041 -4.540 -1.906 -1.33 +0.82"]}, "references": {"C_i(+4)": "One C lies between the sites, with 4 O at 1.39 to 1.43 Å and 4 Hf at 2.61 to 2.81 Å. Of the host's other atoms, these have drawn apart: Hf–O from 2.14 to 2.90 Å, O–Hf from 2.16 to 2.97 Å and Hf–O from 2.14 to 2.81 Å.", "Sr_Hf(-2)": "One Sr lies on a 7-fold site of Hf, with 7 O at 2.27 to 2.46 Å."}, "primitive_cell_Å": ["5.1136 0.0000 -0.0068", "0.0000 5.1816 0.0000", "-0.8647 0.0000 5.2237"], "supercell_matrix": [[-1, 2, -1], [1, 2, 1], [2, -1, -1]], "nearest_image_Å": 12.4}, "run_times": ["r²SCAN relaxation in VASP, with core levels and a triplet's single point, 3 runs (144 to 145 atoms): 564 to 1,126 s each on 16 vCPUs (AMD EPYC, Intel Xeon).", "r²SCAN relaxation of the perfect cell in VASP, with core levels and Bader charges (144 atoms): 341 s on 16 vCPUs (AMD EPYC).", "r²SCAN single point in VASP, and its Bader charges in critic2, 4 runs (144 to 145 atoms): 192 to 277 s each on 16 vCPUs (AMD EPYC).", "r²SCAN single points without a core hole and with each, in VASP, from a semilocal warm-up, 4 runs (144 to 145 atoms): 415 to 1,482 s each on 16 vCPUs (AMD EPYC, Intel Xeon).", "HSE06 single point without a core hole, in VASP, from a semilocal warm-up, 4 runs (144 to 145 atoms): 1,096 to 2,085 s each on 16 vCPUs (AMD EPYC, Intel Xeon).", "HSE06 single point with a core hole, in VASP, from a semilocal warm-up, 7 runs (144 to 145 atoms): 1,252 to 2,075 s each on 16 vCPUs (AMD EPYC, Intel Xeon).", "PBEsol single points without a core hole and with each, in VASP, from a semilocal warm-up, 4 runs (144 to 145 atoms): 265 to 549 s each on 16 vCPUs (AMD EPYC, Intel Xeon).", "PBEsol single point without a core hole, in VASP, from a semilocal warm-up (144 atoms): 222 s on 16 vCPUs (AMD EPYC)."]}